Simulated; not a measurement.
{"formula": "YCo3B2", "space_group": "P6/mmm", "property": "phonon-limited electrical resistivity", "method": {"name": "An attempt at harmonic phonons and their coupling to the electrons by linear response in r²SCAN, without spin–orbit coupling, and then at the Boltzmann equation, whose result our own script scales to the converged plasma energy", "program": "dft", "known_error": "In our tests it gave 0.35 to 1.6 times the measured resistivities of 37 compounds, and typically 0.85 times."}, "notes": ["The remaining notes are on the crystal's structure and ground state.", "r²SCAN puts the magnetic metals Cr, Fe and Co too low in energy beside many of their compounds, so one that has been made can seem unstable, most of all where that element is among its competing phases.", "r²SCAN can give a metal moments that are too large, or that the real one lacks, and can choose the wrong order."], "caution": "Some of these results are doubtful; see the notes after them.", "structure": {"cell": {"a": 5.032, "c": 2.942}, "sites": [["Y", "1a", 0, 0, 0], ["Co", "3g", 0.5, 0, 0.5], ["B", "2c", "1/3", "2/3", 0]], "relaxed_in": "r²SCAN", "starting_structure": "a measured one from the Crystallography Open Database"}, "values": {"resistivity_300K_microohm_cm": null}, "ground_state": {"method": "r²SCAN", "program": "dft", "energy_above_hull_meV_per_atom": 34, "magnetic_order": "antiferromagnetic"}, "notes_on_the_results": {"notes": ["No value is given. The ground state has moments, which a run in PBEsol didn't keep, and this calculation is of the crystal without them.", "The run's numbers follow all the same. They may be far off.", "The DFT code relaxed the crystal again in r²SCAN, where its volume is 0.8% smaller. Linear response gave its harmonic phonons and their coupling to the electrons, on a mesh that stands for a supercell 12 Å wide. The electrons' smearing of 0.4 eV, with which the phonons were calculated, can hide a weak charge-density wave. For the sums over the Fermi surface, the phonons and their coupling were interpolated onto a much denser mesh.", "By the Boltzmann equation, phonons give a perfect crystal 16.8 μΩ cm at 300 K, as the inverse of its mean conductivity. It is 58.4 in the plane of a and b, and 6.92 along c.", "Carriers, in r²SCAN: a plasma energy of 4.32 eV, 0.53 states per eV per atom at the Fermi level, and a root mean square speed of 0.38 × 10⁶ m/s. The plasma energy is a root mean square over directions. It is 2.40 in the plane of a and b, and 6.66 along c.", "Scattering: λ = 0.32, and λ_tr = 0.33 with each collision counted by how much it turns the current. Half of λ_tr comes from phonons under 23.2 meV. The lifetime, by Drude's formula, is 15.6 fs.", "In μΩ cm, the resistivity is 1207 λ_tr over the square of the plasma energy in eV, times 0.87 for how fully 300 K excites the phonons, and times 0.89 for the rest: the current favours the states that scatter least, and the bands change within kT of the Fermi level. With only the temperature and the phonons' excitation changed, as in Ziman's formula, it rises by 0.413% per K at 300 K, and falls to 1.85 μΩ cm at 77 K, where that formula errs high. Half of the resistivity at 77 K comes from phonons under 16.8 meV.", "The mean free path, weighted by the current, is 6.76 nm. A square wire 8 nm wide along c, the best of three directions at right angles, would have 8.99 μΩ cm, if its walls scatter every electron diffusely. Wires in other directions may differ: in our two tests on cubic metals, they gave up to 7% more in NiAl, and about twice as much in ReO₃.", "By Drude's formula, the resistivity is scaled from the plasma energy on the Fermi surface's mesh to the converged one. The mean free path isn't scaled, and its change with the mesh isn't given. With an eighth of the points on the mesh for the Fermi surface, the resistivity comes out 2% higher, and changes by up to 2% along single directions, and the wire's differs by 2%. The full mesh's density of states is within 3% of the converged one. The phonons' own mesh wasn't refined. At q = (0.5, 0, 0) and q = (0.5, 0, 0.5) in the reciprocal axes of the cell that is given, where a distortion would double the primitive cell, the phonons are merely interpolated, so an instability there could be missed."]}, "run_times": {"this_property": ["r²SCAN single point, 2 runs (6 atoms): 4 s (200 k-points) and 9 s (1,700 k-points) on 4 vCPUs (AMD EPYC).", "r²SCAN relaxation (6 atoms, 832 k-points, 7 steps): 14 s on 4 vCPUs (AMD EPYC).", "r²SCAN DFPT electron–phonon coupling with its ground state, Boltzmann resistivity and Eliashberg equations (6 atoms, 972 k-points, 36-point q-mesh, 18,432-point fine k- and q-mesh): 5.9 min on 60 vCPUs (Intel Xeon).", "Together these used 5.9 vCPU-hours."]}}